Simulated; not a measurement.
{"formula": "SrLa14Mg", "space_group": "P4/mmm", "property": "electric field gradients and quadrupole couplings", "method": {"name": "r²SCAN", "program": "dft", "known_error": "In our tests on 74 crystals, none a known magnet or with a U, 83 quadrupole couplings lay typically 10% from the measured ones, but small ones can be far off, and in four salts with nearly degenerate d orbitals Fe's Mössbauer splittings were mostly 1.6 to 3 times too large."}, "notes": ["The gradients are those of the magnetic state, whose order, uneven filling of the orbitals or slight distortion can give a site a gradient or an asymmetry that the structure's symmetry forbids. An NQR line leaves out the hyperfine field of that order, which would split it."], "caution": "Some of these results are doubtful; see the notes after them.", "structure": {"cell": {"a": 7.515, "c": 10.444}, "sites": [["Sr", "1a", 0, 0, 0], ["La", "1b", 0, 0, 0.5], ["La", "1d", 0.5, 0.5, 0.5], ["La", "2e", 0, 0.5, 0.5], ["La", "2f", 0, 0.5, 0], ["La", "8r", 0.2633, 0.2633, 0.2528], ["Mg", "1c", 0.5, 0.5, 0]], "relaxed_in": "r²SCAN", "starting_structure": "a calculated one from the Alexandria database"}, "values": {"sites": null}, "ground_state": {"method": "r²SCAN", "program": "dft", "energy_above_hull_meV_per_atom": 58, "magnetic_order": "ferromagnetic", "kind_of_order_is_decided_in_this_method": false}, "notes_on_the_results": {"notes": ["The gradients are for atoms at rest. Vzz is the tensor's principal value of largest size, in 10²¹ V/m², and η its asymmetry. C_Q is the size of eQVzz/h, for ¹³⁹La, which has spin 7/2 and Q = +206 mb (Stone, IAEA, INDC(NDS)-0833, 2021). A site's number counts its element's sites in the structure's order. None is given as a value, since a gradient at La didn't settle.", "The gradient at La1 didn't settle, since its Vzz of about +0.53 changes by 0.22 on a coarser mesh of k-points.", "At La2, Vzz = +5.65 along c and η = 0, so ¹³⁹La has C_Q = 28.1 MHz and its highest NQR line at 6.03 MHz.", "At La3, Vzz = −1.15 at right angles to c (towards a neighbouring La) and η = 0.27, so ¹³⁹La has C_Q = 5.75 MHz and its highest NQR line at 1.22 MHz. A coarser mesh of k-points changes it by 7%.", "At La4, Vzz = −7.22 at right angles to c (towards a neighbouring Mg) and η = 0.30, so ¹³⁹La has C_Q = 36.0 MHz and its highest NQR line at 7.64 MHz.", "At La5, Vzz = −4.15 along its bonds to La and Mg and η = 0.45, so ¹³⁹La has C_Q = 20.7 MHz and its highest NQR line at 4.34 MHz.", "Vzz at other sites: Sr −0.70, Mg −0.07.", "At another element's site that isn't called unsure, a coarser mesh of k-points may change the gradient by up to a quarter, or by 0.04 × 10²¹ V/m² where it is small.", "The remaining notes are on the crystal's structure and ground state.", "The magnetic order is undecided, since the lowest states are too close to rank with confidence. DFT often gives a metal weak moments that the real one lacks, so this one's may not be real."]}, "run_times": {"this_property": ["r²SCAN single point with electric field gradients, 2 runs (16 atoms, spin-polarised): 74 s (150 k-points) and 2.2 min (360 k-points) on 16 vCPUs (Intel Xeon)."]}}